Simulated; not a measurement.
{"formula": "Y7Pt3", "space_group": "P6_3mc", "property": "electric field gradients and quadrupole couplings", "method": {"name": "r²SCAN", "program": "dft", "known_error": "These runs use the DFT code's usual PAW data, as the ground state did."}, "notes": ["The gradients are for atoms at rest. Vzz is the tensor's principal value of largest size. A site's number counts its element's sites in the structure's order.", "Spin–orbit coupling is left out, which can move the gradients at and beside Pt. In our tests it moved some heavy elements' by next to nothing, and Bi's in Bi₂Se₃ by over half.", "We haven't compared a gradient at Pt with measurement, so the known error doesn't cover it.", "The gradients are those of the magnetic state, whose order, uneven filling of the orbitals or slight distortion can give a site a gradient or an asymmetry that the structure's symmetry forbids. Where it makes a site's atoms differ, the largest is given.", "The remaining notes are on the crystal's structure and ground state.", "r²SCAN can give a metal moments that are too large, or that the real one lacks, and can choose the wrong order."], "caution": "Some of these results are doubtful; see the notes after them.", "structure": {"cell": {"a": 9.905, "c": 6.345}, "sites": [["Y", "2b", "1/3", "2/3", 0], ["Y", "6c", 0.1268, 0.8732, 0.1865], ["Y", "6c", 0.4605, 0.5395, 0.5106], ["Pt", "6c", 0.1895, 0.8105, 0.7676]], "relaxed_in": "r²SCAN", "starting_structure": "a calculated one from the Materials Project"}, "values": {"sites": {"Y1": {"Vzz_1e21_V_per_m2": -0.07, "asymmetry": 0.0}, "Y2": {"Vzz_1e21_V_per_m2": -7.74, "asymmetry": 0.99}, "Y3": {"Vzz_1e21_V_per_m2": 4.93, "asymmetry": 0.8}, "Pt": {"Vzz_1e21_V_per_m2": 30.9, "asymmetry": 0.24, "Vzz_axis": "at 46° to its shortest bond (to Y)"}}}, "ground_state": {"method": "r²SCAN", "program": "dft", "energy_above_hull_meV_per_atom": 15, "magnetic_order": "ferromagnetic"}, "notes_on_the_results": {"notes": ["By Löwdin's projections in the DFT code, Pt's d orbitals hold 9.01 electrons, and dxy + dx²−y² − (dxz + dyz)/2 − dz² is +0.02, with z along the axis of Vzz. These counts move charge from anions to cations, so they compare only between sites with like neighbours, and to about 0.03 electron. A positive imbalance makes Vzz more positive, but uneven p orbitals, which aren't counted, often outweigh it.", "The gradient at Pt is what is left of large parts that cancel.", "At Y1, Y2 and Y3, a coarser mesh of k-points may change the gradient by up to a quarter, or by 0.04 × 10²¹ V/m² where it is small.", "Where the asymmetry is near 1, Vzz's sign and axis say little."]}, "run_times": {"this_property": ["r²SCAN single point with electric field gradients (20 atoms, 490 k-points, spin-polarised): 4.1 min on 16 vCPUs (Intel Xeon).", "r²SCAN single point with electric field gradients on a coarser k-mesh as a check (20 atoms, 200 k-points, spin-polarised): 5.0 min on 4 vCPUs (Intel Xeon).", "r²SCAN single point (20 atoms, 200 k-points, spin-polarised): 79 s on 16 vCPUs (AMD EPYC).", "Together these used 1.8 vCPU-hours."]}}